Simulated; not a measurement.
{"material": "amorphous Sb₂₇Ge₂₀Se₅₃", "family": "selector and phase-change alloys", "design": {"base": "Se", "second": "Ge", "second_percent": 20, "third": "Sb", "third_percent": 27, "fourth": null, "fourth_percent": 0}, "nominal_atomic_percent": {"Ge": 20.0, "Sb": 27.0, "Se": 53.0}, "method": "One cell of this glass, which learned potentials quenched from the melt and DFT then relaxed. One cell's values scatter about the glass's. The melts were cooled under a load, which was chosen to bring six trial glasses near their measured densities. So fast a quench leaves more disorder than a real glass has, and the composition may really crystallise or unmix. VASP then calculated the cells in r²SCAN+rVV10 at one k-point, without spin. A cell counts as relaxed if no force is over 0.15 eV/Å. A learned potential proposes how the ions follow a strain or a field, and directions in which it slides are pinned. That can leave one cell's modulus a fifth too high. The moduli are Voigt's averages, an upper bound. Neighbours are counted within 0.4 Å of the sum of their covalent radii but not across four-membered rings, and their means are over the atoms. The mean bond length averages each kind of bond's median. The formation energy is from the elements' crystals and molecules, whose runs had their own cutoff and k-meshes, with no correction. The electrons' responses are plain r²SCAN's. The spectrum is of independent electrons on a finer mesh, with the empty bands raised by HSE06's shift. Tauc's line is fitted where α is 100,000 to 400,000 per cm. The index is at 1550 nm, from that spectrum alone. The index leaves out the defects' absorption, below the Tauc gap or under 0.25 eV in r²SCAN. A nearly gapless cell's index can be a fifth from the others'.", "check_against_measurements": {"summary": "Against measurements on chalcogenide films and glasses, this method's mean error, and its root-mean-square error in a change, were: density 3% low and 4% (32 cases, and 1 with no value); Young's modulus 14% low and 20% (32 cases); index 7% high and 11% (18 cases); dielectric constant κ 4% high and 24% (8 cases, and 2 with no value); Tauc gap 22% low and 29% (27 cases). Over amorphous materials of all sorts, they were 1% high and 2% for 50 bond lengths, and 1% high and 13% for 53 coordination numbers. Between like materials the Tauc gap did no better than predicting no change. There were too few cases to judge dielectric constant κ. No formation energy or thermal conductivity was compared.", "properties": {"density": {"bar": "met", "least_change_taken_as_resolved": "10%"}, "Young's modulus": {"bar": "missed, with an error in a change of 20%, against a bar of 13% and 44% for predicting no change", "least_change_taken_as_resolved": "22%"}, "refractive index": {"bar": "missed, with an error in a change of 11%, against a bar of 3.5% and 22% for predicting no change", "least_change_taken_as_resolved": "13%"}, "mean bond length": {"bar": "missed, with an error in a change of 2.7% among films, against a bar of 2% and 22% for predicting no change", "least_change_taken_as_resolved": "4%"}, "mean coordination number": {"bar": "missed, with an error in a change of 13% (15% among films), against a bar of 10% and 69% for predicting no change", "least_change_taken_as_resolved": "17%"}}, "failed": {"Tauc gap, between like materials": "an error in a change of 29%, against a bar of 9% and 24% for predicting no change"}}, "atoms_in_the_cell": {"Ge": 20, "Sb": 26, "Se": 52}, "density_g_per_cm3": 5.086, "youngs_modulus_gpa": 25.496, "mean_coordination": 2.735, "mean_bond_length_angstrom": 2.562, "formation_energy_ev_per_atom": -0.162, "static_dielectric_constant": 22.124, "refractive_index": 3.29, "tauc_gap_ev": 1.334, "bulk_modulus_gpa": 19.711, "shear_modulus_gpa": 9.925, "electronic_dielectric_constant": 10.279, "hse06_gap_between_levels_at_gamma_ev": 1.508, "failures": [], "structure_from_the_learned_potential": {"cubic_cell_side_angstrom": 14.147, "positions_angstrom": {"Ge": [[11.443, 4.468, 6.086], [0.585, 10.551, 6.143], [1.921, 8.432, 1.456], [6.953, 3.751, 6.032], [0.916, 4.416, 6.365], [3.813, 9.833, 7.697], [8.982, 3.331, 8.224], [11.444, 2.553, 10.702], [13.897, 10.336, 2.538], [7.647, 11.998, 6.481], [6.49, 12.178, 8.651], [5.292, 1.849, 3.582], [6.004, 5.496, 4.295], [8.064, 6.15, 1.076], [11.283, 5.281, 13.759], [11.522, 12.947, 0.748], [4.791, 3.332, 13.314], [11.758, 13.458, 11.262], [4.506, 0.343, 11.633], [2.761, 0.526, 1.237]], "Sb": [[4.163, 6.465, 10.482], [0.086, 0.334, 13.394], [0.131, 3.101, 8.543], [8.302, 0.391, 11.308], [8.546, 13.659, 3.316], [2.497, 1.467, 8.298], [5.045, 10.451, 0.727], [8.738, 10.614, 13.359], [0.741, 11.603, 10.144], [0.718, 3.253, 13.38], [6.309, 9.992, 10.292], [4.362, 3.441, 7.394], [4.21, 6.704, 13.405], [10.968, 2.896, 2.386], [12.307, 10.326, 9.77], [1.48, 0.738, 5.704], [11.331, 11.638, 6.108], [13.754, 3.417, 1.903], [3.064, 5.945, 6.858], [9.027, 7.246, 5.808], [13.055, 0.907, 7.071], [5.463, 3.92, 9.977], [4.167, 12.737, 5.037], [9.98, 10.446, 3.848], [0.64, 7.451, 8.804], [9.05, 6.7, 11.222]], "Se": [[0.348, 8.177, 3.26], [8.791, 9.169, 10.298], [13.304, 5.773, 5.414], [6.788, 11.914, 12.255], [5.485, 0.623, 5.789], [2.674, 13.553, 13.291], [12.823, 9.343, 6.737], [1.139, 10.559, 0.644], [9.243, 10.25, 6.947], [7.119, 6.068, 12.811], [10.6, 7.486, 13.168], [13.153, 8.071, 10.719], [3.633, 5.94, 4.33], [1.625, 6.648, 14.105], [4.086, 8.7, 2.411], [6.124, 4.876, 1.951], [4.16, 12.218, 8.016], [12.096, 11.363, 12.283], [9.453, 4.86, 4.783], [3.023, 2.87, 0.952], [10.735, 8.017, 3.968], [11.027, 4.843, 8.348], [6.322, 11.247, 4.638], [2.414, 9.249, 9.604], [11.634, 10.518, 1.723], [4.106, 9.272, 12.791], [5.84, 8.772, 7.705], [11.233, 1.059, 12.788], [9.099, 12.909, 0.398], [12.486, 5.735, 1.571], [0.113, 11.952, 4.259], [1.758, 3.023, 4.616], [0.937, 12.336, 7.641], [13.874, 0.029, 10.423], [6.658, 0.387, 9.259], [9.518, 3.8, 0.229], [6.966, 7.703, 4.34], [0.555, 0.314, 2.034], [3.381, 2.584, 11.301], [12.562, 4.461, 11.922], [11.13, 0.139, 2.881], [1.732, 5.54, 10.203], [4.633, 13.766, 2.406], [9.142, 13.78, 5.959], [7.338, 5.27, 8.044], [7.369, 9.355, 1.078], [10.118, 13.473, 9.59], [2.588, 9.346, 5.718], [11.612, 2.235, 5.369], [8.98, 3.09, 10.773], [7.695, 1.874, 2.865], [6.058, 1.218, 13.354]]}}, "structure_relaxed_by_dft": {"cubic_cell_side_angstrom": 14.176, "positions_angstrom": {"Ge": [[11.497, 4.437, 6.106], [0.537, 10.585, 6.21], [1.929, 8.494, 1.483], [6.922, 3.739, 6.026], [0.906, 4.415, 6.399], [3.796, 9.839, 7.676], [9.042, 3.291, 8.257], [11.5, 2.558, 10.732], [13.869, 10.36, 2.571], [7.628, 12.048, 6.442], [6.496, 12.208, 8.626], [5.361, 1.892, 3.609], [5.998, 5.509, 4.305], [8.063, 6.173, 1.104], [11.261, 5.308, 13.828], [11.581, 12.988, 0.812], [4.896, 3.301, 13.266], [11.781, 13.462, 11.323], [4.546, 0.218, 11.582], [2.795, 0.555, 1.231]], "Sb": [[4.174, 6.476, 10.524], [0.106, 0.334, 13.402], [0.154, 3.109, 8.612], [8.324, 0.356, 11.341], [8.544, 13.697, 3.251], [2.501, 1.465, 8.35], [5.037, 10.537, 0.681], [8.745, 10.656, 13.368], [0.657, 11.597, 10.189], [0.777, 3.252, 13.343], [6.343, 9.994, 10.238], [4.369, 3.442, 7.429], [4.22, 6.791, 13.459], [11.033, 3.042, 2.343], [12.248, 10.318, 9.731], [1.502, 0.731, 5.748], [11.315, 11.762, 6.085], [13.857, 3.313, 1.862], [3.062, 5.956, 6.926], [9.09, 7.227, 5.86], [13.108, 0.926, 7.132], [5.478, 3.918, 10.015], [4.143, 12.778, 5.039], [9.978, 10.437, 3.884], [0.659, 7.487, 8.799], [9.118, 6.729, 11.299]], "Se": [[0.331, 8.201, 3.264], [8.824, 9.148, 10.24], [13.335, 5.807, 5.469], [6.827, 11.947, 12.194], [5.529, 0.606, 5.814], [2.678, 13.566, 13.339], [12.779, 9.405, 6.844], [1.113, 10.632, 0.702], [9.226, 10.277, 6.883], [7.142, 6.092, 12.837], [10.613, 7.537, 13.283], [13.179, 8.095, 10.702], [3.625, 6.021, 4.4], [1.617, 6.739, 14.119], [4.124, 8.746, 2.37], [6.061, 4.937, 1.931], [4.145, 12.24, 8.003], [12.169, 11.353, 12.316], [9.515, 4.859, 4.796], [3.043, 2.897, 0.882], [10.826, 8.043, 4.054], [11.065, 4.838, 8.371], [6.257, 11.255, 4.655], [2.422, 9.269, 9.604], [11.623, 10.519, 1.719], [4.112, 9.331, 12.77], [5.82, 8.753, 7.672], [11.328, 1.079, 12.832], [9.154, 12.957, 0.347], [12.368, 5.596, 1.734], [0.009, 11.974, 4.314], [1.735, 3.018, 4.629], [0.94, 12.374, 7.696], [13.929, 0.003, 10.457], [6.65, 0.379, 9.299], [9.473, 3.813, 0.223], [7.065, 7.668, 4.328], [0.585, 0.338, 2.044], [3.445, 2.513, 11.276], [12.585, 4.485, 12.025], [11.116, 0.099, 2.933], [1.746, 5.575, 10.295], [4.644, 13.839, 2.431], [9.144, 13.823, 5.921], [7.352, 5.238, 8.015], [7.355, 9.394, 1.028], [10.164, 13.463, 9.628], [2.521, 9.364, 5.714], [11.737, 2.225, 5.33], [9.012, 3.079, 10.796], [7.74, 1.912, 2.829], [6.086, 1.141, 13.335]]}}, "run_times": ["melt and quench on a learned NEP in LAMMPS, and an anneal on PET-MAD-S 1.6, 6 runs (98 to 102 atoms): 705 to 969 s each on 4 vCPUs (AMD EPYC, Intel Xeon).", "r²SCAN+rVV10 relaxation in VASP, 6 runs (98 to 102 atoms): 331 to 1,851 s each on 16 vCPUs (AMD EPYC, Intel Xeon).", "r²SCAN response to a field in VASP, 4 runs (98 to 102 atoms): 1,333 to 5,414 s each on 16 vCPUs (AMD EPYC, Intel Xeon).", "r²SCAN+rVV10 force constants in VASP, 4 runs (98 to 102 atoms): 655 to 1,241 s each on 16 vCPUs (AMD EPYC).", "r²SCAN+rVV10 elastic constants in VASP, 6 runs (98 to 102 atoms): 895 to 1,350 s each on 16 vCPUs (AMD EPYC, Intel Xeon).", "HSE06 levels in VASP, 4 runs (98 to 102 atoms): 165 to 377 s each on 16 vCPUs (AMD EPYC, Intel Xeon).", "r²SCAN optical spectrum in VASP, 4 runs (98 to 102 atoms): 384 to 671 s each on 16 vCPUs (AMD EPYC, Intel Xeon)."]}